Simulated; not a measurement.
{"series": "on amorphous SiO₂ with 4.1 OH per nm²: Sn(NMe₂)₄ loses one NMe₂ after another, the first as it arrives from the gas", "what_changes": "the number of ligands already lost", "about": "These values are gathered from the members' own records, and the series may have further members that aren't given here. A pair of members is compared in the methods that have both. The methods disagree on it if two put it in opposite orders, each by more than any stated margin, and it's otherwise too close to tell if one is within that margin. Signs are counted likewise. A percentage is null where the mean size is within the margin. Agreement between methods doesn't show that they're right.", "quantities": [{"quantity": "the barrier from the lowest earlier minimum on the surface to the saddle, in eV", "methods_and_checks": [{"for": ["0"], "about": "Plane-wave PAW DFT on slabs in the DFT code, with no zero-point terms. A learned potential proposed the structures, r²SCAN+rVV10 converged them, and any other method is a single point on those. This sort of step missed our check against measurements. Against 4 measured apparent activation energies, of silanes with silica's OH and of water with Al–CH₃, with zero-point terms added, r²SCAN+rVV10 was off by 0.27 eV on average (31% of their mean size), and too low in 2. On the same structures the error was 0.26 eV (30%) in HSE06-D3(BJ), 0.28 eV (33%) in rev-vdW-DF2, 0.48 eV (56%) in RPBE. Of 5 differences over 0.3 eV between those cases, r²SCAN+rVV10 had the right sign in 3, and was off by 0.45 eV (55%) on average. One reference was measured in supercritical CO₂, and one is our slope through two measured rates. No barrier of a metal precursor, or on a nitride, was checked. As a rough test of energies, one molecule's ligand exchanges in r²SCAN+rVV10 released this share of a whole cycle's measured heat, which includes the film's condensation: 72% for Al₂O₃. RPBE has no dispersion term, so can put a state that dispersion binds, as it does a large adsorbed molecule, far too high. The methods' agreement is therefore also counted without it."}, {"for": ["1", "2"], "about": "Plane-wave PAW DFT on slabs in the DFT code, with no zero-point terms. A learned potential proposed the structures, r²SCAN+rVV10 converged them, and any other method is a single point on those. This sort of step missed our check against measurements. Against 4 measured apparent activation energies, of silanes with silica's OH and of water with Al–CH₃, with zero-point terms added, r²SCAN+rVV10 was off by 0.27 eV on average (31% of their mean size), and too low in 2. On the same structures the error was 0.26 eV (30%) in HSE06-D3(BJ), 0.28 eV (33%) in rev-vdW-DF2, 0.48 eV (56%) in RPBE. Of 5 differences over 0.3 eV between those cases, r²SCAN+rVV10 had the right sign in 3, and was off by 0.45 eV (55%) on average. One reference was measured in supercritical CO₂, and one is our slope through two measured rates. No barrier of a metal precursor, or on a nitride, was checked. As a rough test of energies, one molecule's ligand exchanges in r²SCAN+rVV10 released this share of a whole cycle's measured heat, which includes the film's condensation: 72% for Al₂O₃. RPBE has no dispersion term, so can put a state that dispersion binds, as it does a large adsorbed molecule, far too high. The methods' agreement is therefore also counted without it. A value “on a cluster” is a hybrid's on the slab, corrected to the named method on a cluster that is cut from it, and so isn't independent of that hybrid's."}], "members": [{"member": "0", "note": "A path with no barrier was found."}, {"member": "1", "note": "Its first exchange was kept to paired silanols, and so may be at another site than that exchange's own record has. It lies at whichever site of one amorphous patch its own search chose, so a difference from another member can be that of their sites.", "r²SCAN+rVV10": 0.34, "CCSD(T) on a cluster": 0.51, "HSE06-D3(BJ)": 0.47, "rev-vdW-DF2": 0.35, "RPBE": 0.28, "ωB97M-V": 0.5}, {"member": "2", "note": "Its own record lists a doubt. Its step draws two distant sites together, and its energies may be far lower at a closer pair. Its first exchange was kept to paired silanols, and so may be at another site than that exchange's own record has. It lies at whichever site of one amorphous patch its own search chose, so a difference from another member can be that of their sites.", "r²SCAN+rVV10": 0.25, "CCSD(T) on a cluster": 0.35, "HSE06-D3(BJ)": 0.38, "rev-vdW-DF2": 0.28, "RPBE": 0.81, "ωB97M-V": 0.3}], "agreement": {"margin": 0.03, "all methods but CCSD(T) on a cluster and RPBE": {"on_each_member's_sign": {"agree": 2, "disagree": 0}, "on_each_pair's_order": {"agree": 1, "disagree": 0}}, "all methods": {"on_each_member's_sign": {"agree": 2, "disagree": 0}, "on_each_pair's_order": {"agree": 0, "disagree": 1}}, "HSE06-D3(BJ) against r²SCAN+rVV10": {"on_each_member's_sign": {"agree": 2, "disagree": 0}, "on_each_pair's_order": {"agree": 1, "disagree": 0}, "mean_difference": 0.13, "mean_absolute_difference_as_percent_of_the_mean_size": 44.1, "mean_absolute_difference_in_changes_between_members_as_percent_of_their_mean_size": 0.0}, "rev-vdW-DF2 against r²SCAN+rVV10": {"on_each_member's_sign": {"agree": 2, "disagree": 0}, "on_each_pair's_order": {"agree": 1, "disagree": 0}, "mean_difference": 0.02, "mean_absolute_difference_as_percent_of_the_mean_size": 6.8, "mean_absolute_difference_in_changes_between_members_as_percent_of_their_mean_size": 22.2}, "ωB97M-V against r²SCAN+rVV10": {"on_each_member's_sign": {"agree": 2, "disagree": 0}, "on_each_pair's_order": {"agree": 1, "disagree": 0}, "mean_difference": 0.105, "mean_absolute_difference_as_percent_of_the_mean_size": 35.6, "mean_absolute_difference_in_changes_between_members_as_percent_of_their_mean_size": 122.2}, "CCSD(T) on a cluster against r²SCAN+rVV10": {"on_each_member's_sign": {"agree": 2, "disagree": 0}, "on_each_pair's_order": {"agree": 1, "disagree": 0}, "mean_difference": 0.135, "mean_absolute_difference_as_percent_of_the_mean_size": 45.8, "mean_absolute_difference_in_changes_between_members_as_percent_of_their_mean_size": 77.8}, "RPBE against r²SCAN+rVV10": {"on_each_member's_sign": {"agree": 2, "disagree": 0}, "on_each_pair's_order": {"agree": 0, "disagree": 1}, "mean_difference": 0.25, "mean_absolute_difference_as_percent_of_the_mean_size": 105.1, "mean_absolute_difference_in_changes_between_members_as_percent_of_their_mean_size": 688.9}}}, {"quantity": "the largest rise on the whole way from the reactants to the products, any desorption included, in eV", "methods_and_checks": [{"for": ["0"], "about": "Plane-wave PAW DFT on slabs in the DFT code, with no zero-point terms. A learned potential proposed the structures, r²SCAN+rVV10 converged them, and any other method is a single point on those. This sort of step missed our check against measurements. Against 4 measured apparent activation energies, of silanes with silica's OH and of water with Al–CH₃, with zero-point terms added, r²SCAN+rVV10 was off by 0.27 eV on average (31% of their mean size), and too low in 2. On the same structures the error was 0.26 eV (30%) in HSE06-D3(BJ), 0.28 eV (33%) in rev-vdW-DF2, 0.48 eV (56%) in RPBE. Of 5 differences over 0.3 eV between those cases, r²SCAN+rVV10 had the right sign in 3, and was off by 0.45 eV (55%) on average. One reference was measured in supercritical CO₂, and one is our slope through two measured rates. No barrier of a metal precursor, or on a nitride, was checked. As a rough test of energies, one molecule's ligand exchanges in r²SCAN+rVV10 released this share of a whole cycle's measured heat, which includes the film's condensation: 72% for Al₂O₃. RPBE has no dispersion term, so can put a state that dispersion binds, as it does a large adsorbed molecule, far too high. The methods' agreement is therefore also counted without it."}, {"for": ["1", "2"], "about": "Plane-wave PAW DFT on slabs in the DFT code, with no zero-point terms. A learned potential proposed the structures, r²SCAN+rVV10 converged them, and any other method is a single point on those. This sort of step missed our check against measurements. Against 4 measured apparent activation energies, of silanes with silica's OH and of water with Al–CH₃, with zero-point terms added, r²SCAN+rVV10 was off by 0.27 eV on average (31% of their mean size), and too low in 2. On the same structures the error was 0.26 eV (30%) in HSE06-D3(BJ), 0.28 eV (33%) in rev-vdW-DF2, 0.48 eV (56%) in RPBE. Of 5 differences over 0.3 eV between those cases, r²SCAN+rVV10 had the right sign in 3, and was off by 0.45 eV (55%) on average. One reference was measured in supercritical CO₂, and one is our slope through two measured rates. No barrier of a metal precursor, or on a nitride, was checked. As a rough test of energies, one molecule's ligand exchanges in r²SCAN+rVV10 released this share of a whole cycle's measured heat, which includes the film's condensation: 72% for Al₂O₃. RPBE has no dispersion term, so can put a state that dispersion binds, as it does a large adsorbed molecule, far too high. The methods' agreement is therefore also counted without it. A value “on a cluster” is a hybrid's on the slab, corrected to the named method on a cluster that is cut from it, and so isn't independent of that hybrid's."}], "members": [{"member": "0", "note": "A path with no barrier was found. The rise from the adsorbed complex is unknown."}, {"member": "1", "note": "Its first exchange was kept to paired silanols, and so may be at another site than that exchange's own record has. It lies at whichever site of one amorphous patch its own search chose, so a difference from another member can be that of their sites.", "r²SCAN+rVV10": 0.92, "CCSD(T) on a cluster": 0.91, "HSE06-D3(BJ)": 0.82, "rev-vdW-DF2": 0.78, "RPBE": 0.28, "ωB97M-V": 0.91}, {"member": "2", "note": "Its own record lists a doubt. Its step draws two distant sites together, and its energies may be far lower at a closer pair. Its first exchange was kept to paired silanols, and so may be at another site than that exchange's own record has. It lies at whichever site of one amorphous patch its own search chose, so a difference from another member can be that of their sites.", "r²SCAN+rVV10": 1.46, "CCSD(T) on a cluster": 1.44, "HSE06-D3(BJ)": 1.4, "rev-vdW-DF2": 1.32, "RPBE": 0.81, "ωB97M-V": 1.45}], "agreement": {"margin": 0.03, "all methods but CCSD(T) on a cluster and RPBE": {"on_each_member's_sign": {"agree": 2, "disagree": 0}, "on_each_pair's_order": {"agree": 1, "disagree": 0}}, "all methods": {"on_each_member's_sign": {"agree": 2, "disagree": 0}, "on_each_pair's_order": {"agree": 1, "disagree": 0}}, "HSE06-D3(BJ) against r²SCAN+rVV10": {"on_each_member's_sign": {"agree": 2, "disagree": 0}, "on_each_pair's_order": {"agree": 1, "disagree": 0}, "mean_difference": -0.08, "mean_absolute_difference_as_percent_of_the_mean_size": 6.7, "mean_absolute_difference_in_changes_between_members_as_percent_of_their_mean_size": 7.4}, "rev-vdW-DF2 against r²SCAN+rVV10": {"on_each_member's_sign": {"agree": 2, "disagree": 0}, "on_each_pair's_order": {"agree": 1, "disagree": 0}, "mean_difference": -0.14, "mean_absolute_difference_as_percent_of_the_mean_size": 11.8, "mean_absolute_difference_in_changes_between_members_as_percent_of_their_mean_size": 0.0}, "ωB97M-V against r²SCAN+rVV10": {"on_each_member's_sign": {"agree": 2, "disagree": 0}, "on_each_pair's_order": {"agree": 1, "disagree": 0}, "mean_difference": -0.01, "mean_absolute_difference_as_percent_of_the_mean_size": 0.8, "mean_absolute_difference_in_changes_between_members_as_percent_of_their_mean_size": 0.0}, "CCSD(T) on a cluster against r²SCAN+rVV10": {"on_each_member's_sign": {"agree": 2, "disagree": 0}, "on_each_pair's_order": {"agree": 1, "disagree": 0}, "mean_difference": -0.015, "mean_absolute_difference_as_percent_of_the_mean_size": 1.3, "mean_absolute_difference_in_changes_between_members_as_percent_of_their_mean_size": 1.9}, "RPBE against r²SCAN+rVV10": {"on_each_member's_sign": {"agree": 2, "disagree": 0}, "on_each_pair's_order": {"agree": 1, "disagree": 0}, "mean_difference": -0.645, "mean_absolute_difference_as_percent_of_the_mean_size": 54.2, "mean_absolute_difference_in_changes_between_members_as_percent_of_their_mean_size": 1.9}}}, {"quantity": "the reaction energy, in eV", "methods_and_checks": [{"for": ["0"], "about": "Plane-wave PAW DFT on slabs in the DFT code, with no zero-point terms. A learned potential proposed the structures, r²SCAN+rVV10 converged them, and any other method is a single point on those. This sort of step missed our check against measurements. Against 4 measured apparent activation energies, of silanes with silica's OH and of water with Al–CH₃, with zero-point terms added, r²SCAN+rVV10 was off by 0.27 eV on average (31% of their mean size), and too low in 2. On the same structures the error was 0.26 eV (30%) in HSE06-D3(BJ), 0.28 eV (33%) in rev-vdW-DF2, 0.48 eV (56%) in RPBE. Of 5 differences over 0.3 eV between those cases, r²SCAN+rVV10 had the right sign in 3, and was off by 0.45 eV (55%) on average. One reference was measured in supercritical CO₂, and one is our slope through two measured rates. No barrier of a metal precursor, or on a nitride, was checked. As a rough test of energies, one molecule's ligand exchanges in r²SCAN+rVV10 released this share of a whole cycle's measured heat, which includes the film's condensation: 72% for Al₂O₃. RPBE has no dispersion term, so can put a state that dispersion binds, as it does a large adsorbed molecule, far too high. The methods' agreement is therefore also counted without it."}, {"for": ["1", "2"], "about": "Plane-wave PAW DFT on slabs in the DFT code, with no zero-point terms. A learned potential proposed the structures, r²SCAN+rVV10 converged them, and any other method is a single point on those. This sort of step missed our check against measurements. Against 4 measured apparent activation energies, of silanes with silica's OH and of water with Al–CH₃, with zero-point terms added, r²SCAN+rVV10 was off by 0.27 eV on average (31% of their mean size), and too low in 2. On the same structures the error was 0.26 eV (30%) in HSE06-D3(BJ), 0.28 eV (33%) in rev-vdW-DF2, 0.48 eV (56%) in RPBE. Of 5 differences over 0.3 eV between those cases, r²SCAN+rVV10 had the right sign in 3, and was off by 0.45 eV (55%) on average. One reference was measured in supercritical CO₂, and one is our slope through two measured rates. No barrier of a metal precursor, or on a nitride, was checked. As a rough test of energies, one molecule's ligand exchanges in r²SCAN+rVV10 released this share of a whole cycle's measured heat, which includes the film's condensation: 72% for Al₂O₃. RPBE has no dispersion term, so can put a state that dispersion binds, as it does a large adsorbed molecule, far too high. The methods' agreement is therefore also counted without it. A value “on a cluster” is a hybrid's on the slab, corrected to the named method on a cluster that is cut from it, and so isn't independent of that hybrid's."}], "members": [{"member": "0", "note": "It lies at whichever site of one amorphous patch its own search chose, so a difference from another member can be that of their sites.", "r²SCAN+rVV10": -1.64, "HSE06-D3(BJ)": -1.71, "rev-vdW-DF2": -1.54, "RPBE": -0.76, "ωB97M-V": -1.61}, {"member": "1", "note": "Its first exchange was kept to paired silanols, and so may be at another site than that exchange's own record has. It lies at whichever site of one amorphous patch its own search chose, so a difference from another member can be that of their sites.", "r²SCAN+rVV10": 0.37, "CCSD(T) on a cluster": 0.45, "HSE06-D3(BJ)": 0.48, "rev-vdW-DF2": 0.42, "RPBE": -0.23, "ωB97M-V": 0.44}, {"member": "2", "note": "Its own record lists a doubt. Its step draws two distant sites together, and its energies may be far lower at a closer pair. Its first exchange was kept to paired silanols, and so may be at another site than that exchange's own record has. It lies at whichever site of one amorphous patch its own search chose, so a difference from another member can be that of their sites.", "r²SCAN+rVV10": 0.59, "CCSD(T) on a cluster": 0.55, "HSE06-D3(BJ)": 0.65, "rev-vdW-DF2": 0.6, "RPBE": 0.23, "ωB97M-V": 0.5}], "agreement": {"margin": 0.03, "all methods but RPBE and CCSD(T) on a cluster": {"on_each_member's_sign": {"agree": 3, "disagree": 0}, "on_each_pair's_order": {"agree": 3, "disagree": 0}}, "all methods": {"on_each_member's_sign": {"agree": 2, "disagree": 1}, "on_each_pair's_order": {"agree": 3, "disagree": 0}}, "HSE06-D3(BJ) against r²SCAN+rVV10": {"on_each_member's_sign": {"agree": 3, "disagree": 0}, "on_each_pair's_order": {"agree": 3, "disagree": 0}, "mean_difference": 0.0333, "mean_absolute_difference_as_percent_of_the_mean_size": 9.2, "mean_absolute_difference_in_changes_between_members_as_percent_of_their_mean_size": 8.1}, "rev-vdW-DF2 against r²SCAN+rVV10": {"on_each_member's_sign": {"agree": 3, "disagree": 0}, "on_each_pair's_order": {"agree": 3, "disagree": 0}, "mean_difference": 0.0533, "mean_absolute_difference_as_percent_of_the_mean_size": 6.2, "mean_absolute_difference_in_changes_between_members_as_percent_of_their_mean_size": 4.0}, "ωB97M-V against r²SCAN+rVV10": {"on_each_member's_sign": {"agree": 3, "disagree": 0}, "on_each_pair's_order": {"agree": 3, "disagree": 0}, "mean_difference": 0.00333, "mean_absolute_difference_as_percent_of_the_mean_size": 7.3, "mean_absolute_difference_in_changes_between_members_as_percent_of_their_mean_size": 7.2}, "RPBE against r²SCAN+rVV10": {"on_each_member's_sign": {"agree": 2, "disagree": 1}, "on_each_pair's_order": {"agree": 3, "disagree": 0}, "mean_difference": -0.0267, "mean_absolute_difference_as_percent_of_the_mean_size": 70.8, "mean_absolute_difference_in_changes_between_members_as_percent_of_their_mean_size": 66.4}, "CCSD(T) on a cluster against r²SCAN+rVV10": {"on_each_member's_sign": {"agree": 2, "disagree": 0}, "on_each_pair's_order": {"agree": 1, "disagree": 0}, "mean_difference": 0.02, "mean_absolute_difference_as_percent_of_the_mean_size": 12.5, "mean_absolute_difference_in_changes_between_members_as_percent_of_their_mean_size": 54.5}}}]}